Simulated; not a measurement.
{"step": "CH3Cl* → CH3* + Cl*", "face": "TiSi(210)", "about": "Part of a network of reactions for the thermal atomic layer deposition of TiSi on itself. The slab was cut from the crystal at rev-vdW-DF2's lattice (a = 6.520, b = 3.632, c = 4.994 Å), and is 8.2 Å thick, with its lowest 56% of atoms held and Si outermost. In rev-vdW-DF2 it had the lowest surface energy of 38 endings of 9 low-index faces that aren't polar, each in its smallest cell, at chemical potentials midway between those of the film's equilibria with its two neighbouring solids. In rev-vdW-DF2's tests of this slab with Cl, CO and an adatom, a finer k-mesh than the energies' moved an energy of adsorption by up to 0.005 eV (0.3%), a wider cell (where the site was the same) by 0.006 eV (0.4%), and more held layers by 0.03 eV (1.6%), where the percentages are of those energies' mean size.", "method": "Plane-wave PAW DFT in our DFT code. rev-vdW-DF2 made the structures and vibrations, from starts that learned potentials proposed, and r²SCAN+rVV10, optB88-vdW and RPBE are single points on those structures. optB88-vdW is close kin to rev-vdW-DF2, so their agreement shows little, and RPBE has no dispersion, so it binds large fragments too weakly. A star marks what is adsorbed. Each fragment is alone in its cell on a clean face, where a film that grows is crowded and rough. Energies are electronic, with no zero-point energy unless they say so. The slab is Ti32Si32, with its lowest 36 atoms held, in a cell of 0.97 nm² by 25 Å, with a dipole correction. Its k-mesh is 2×2 shifted for structures and 3×3 shifted for energies, which are extrapolated from a Gaussian smearing of 0.2 eV. Each energy had a search for lower electronic states. rev-vdW-DF2's also tested for a magnet, and the other methods have spin only where it found one. Wavenumbers are with the slab held still, so by the reduced mass the stretch of a bond to one of its atoms is too low, by up to about half where that atom is much the lighter. Reactants and products are each at their lowest found, and apart, from runs that aren't among those timed here. Free molecules and solids were relaxed in rev-vdW-DF2 too, in cells and meshes of their own, and each method has one cutoff for them and the slab. Atoms count as bonded within 1.22 times the sum of their covalent radii plus 0.1 Å, and hollows of different stacking aren't told apart.", "search": "The learned potential PET-MAD began 18 scans and 40 guesses with the bonds half made, and refined the lowest, which it also tried at 24 other places. Another learned potential climbed from 32 copies of the lowest tops. DFT tried 4 of the lowest paths, and a lower one may exist. Moves between sites and conformers are taken to be faster than the step. One calculator jumped between all these structures, which is the likely cause of any warning on its trajectory's energy.", "known_errors": ["Against 15 barriers of small molecules on Ru, Rh, Ir and NiAl, derived from measurements (three are those of functionals that match molecular beams, one of them RPBE), the mean absolute error was 0.41 eV (46% of the mean size) in rev-vdW-DF2, 0.50 (55%) in r²SCAN+rVV10, 0.35 (39%) in optB88-vdW and 0.16 (18%) in RPBE. On average rev-vdW-DF2 put the 7 from the gas 0.56 eV (77%) too low, the 5 splittings on the surface 0.29 eV (31%) too low and the 3 recombinations 0.28 eV (22%) too high. In rev-vdW-DF2, 29 differences between them of over 0.2 eV (0.87 on average) were 58% off, and 86% had the right sign. So rev-vdW-DF2 missed our pass mark (0.2 eV and 25%, with differences under 50% off and 85% right in sign). RPBE met it. Trends between faces are barely tested. No measured case had a halogen, a precursor or a large ligand, or was on Mo or a silicide.", "A random 162 steps were searched again on PET-MAD alone, about three times as hard and from another seed. In rev-vdW-DF2 its top was over 0.1 eV lower (about 14% of a typical barrier) in 24, and that much higher in 11. Only 10 of the lower ones were converged saddles that lead to the products, and those were at most 0.5 eV lower.", "As a test of the program alone, VASP made r²SCAN+rVV10 single points on the same structures for 1099 steps of smaller fragments without spin. Its barriers differed from our DFT code's by a mean 0.004 eV (0.6% of their mean size), and by at most 0.03."], "outcome": "The top is a saddle that was converged on DFT's forces, with a negative curvature along its mode. DFT relaxations from its two sides gave the structures before and after it. Those could stop at 0.05 eV/Å, so either may be a shelf and no true minimum.", "top_above_the_reactants_eV": {"rev-vdW-DF2": 0.99, "r²SCAN+rVV10": 1.01, "optB88-vdW": 0.93, "RPBE": 1.1, "range": "0.17 eV, 17% of their mean size (0.08 eV without RPBE)"}, "top_above_the_free_molecule_eV": {"rev-vdW-DF2": 0.26, "r²SCAN+rVV10": 0.24, "optB88-vdW": 0.16, "RPBE": 0.95, "range": "0.79 eV, 196% of their mean size (0.10 eV without RPBE)", "signs": "agree"}, "reaction_energy_eV": {"rev-vdW-DF2": -1.19, "r²SCAN+rVV10": -1.23, "optB88-vdW": -1.19, "RPBE": -0.95, "range": "0.28 eV, 25% of their mean size (0.04 eV without RPBE)", "signs": "agree"}, "rates": {"about": "By transition-state theory, at kT/h over the highest in free energy of the top and the two sides, with no tunnelling, diffusion or count of equivalent paths. Where two fragments meet, a constant is per site, and is to be multiplied by both coverages. The adsorbate's atoms vibrate harmonically on a rigid slab, with imaginary modes and those under 50 cm⁻¹ raised to that, which understates the entropy of what is loosely bound.", "°C": [200, 300, 400], "forward": {"rev-vdW-DF2_zero_point_change_to_the_top_eV": -0.1, "rev-vdW-DF2_prefactor_over_the_top_at_300_°C_per_s": "4.4e+12", "log10_rate_constant_per_s": {"rev-vdW-DF2": [3.1, 4.8, 6.0], "r²SCAN+rVV10": [2.9, 4.6, 5.9], "optB88-vdW": [3.7, 5.4, 6.5], "RPBE": [1.9, 3.8, 5.2], "range": [1.8, 1.6, 1.3], "range_without_RPBE": [0.8, 0.8, 0.6]}}, "backward": {"rev-vdW-DF2_zero_point_change_to_the_top_eV": -0.04, "rev-vdW-DF2_prefactor_over_the_top_at_300_°C_per_s": "4.1e+13", "log10_rate_constant_per_s": {"rev-vdW-DF2": [-9.3, -5.2, -2.3], "r²SCAN+rVV10": [-10.0, -5.8, -2.8], "optB88-vdW": [-8.6, -4.7, -1.9], "RPBE": [-8.0, -4.2, -1.4], "range": [2.0, 1.6, 1.4], "range_without_RPBE": [1.4, 1.1, 0.9]}}, "from_the_gas": {"about": "Of an ideal gas that is trapped at every collision, and then either leaves or takes this step, on 15 sites a nm².", "collisions_per_site_and_s_at_10_Pa": [11000.0, 10000.0, 9500.0], "log10_chance_per_collision": {"rev-vdW-DF2": [-5.1, -4.5, -4.1], "r²SCAN+rVV10": [-4.9, -4.3, -3.9], "optB88-vdW": [-4.1, -3.7, -3.4], "RPBE": [-12.4, -10.6, -9.2], "range": [8.3, 6.9, 5.8], "range_without_RPBE": [1.0, 0.8, 0.7]}}}, "in_rev-vdW-DF2": {"apart": {"CH3Cl*": "Cl to 1 Ti", "CH3*": "C to 1 Si and 2 Ti; H to 1 Ti", "Cl*": "Cl to 1 Ti"}, "along_the_path": {"before": {"eV_against_the_top_on_the_structures_mesh": -0.91, "parting_C1–Cl5_Å": 1.81, "bonded": "Cl to 1 Ti"}, "top": {"eV_against_the_top_on_the_structures_mesh": 0.0, "parting_C1–Cl5_Å": 2.46, "bonded": "Cl to 1 Ti"}, "after": {"eV_against_the_top_on_the_structures_mesh": -2.25, "parting_C1–Cl5_Å": 4.58, "bonded": "C to 1 Si and 2 Ti; H to 1 Ti; Cl to 1 Ti"}}, "at_the_top": {"bonds_to_the_slab_Å": {"Cl5–Ti(s)": [2.37]}, "own_bonds_Å": {"C1–H2": 1.09, "C1–H3": 1.09, "C1–H4": 1.08}, "bader_charge_e": -0.43, "bader_charges_e": {"C1": -0.07, "H2": 0.03, "H3": 0.06, "H4": 0.05, "Cl5": -0.51}, "work_function_eV": {"clean": 4.59, "with_it": 4.64}, "d_band_centre_of_the_bonded_atoms_when_clean_eV": 0.99, "moment_of_the_cell_μB": 0.49, "largest_move_of_a_slab_atom_Å": 0.25, "wavenumbers_cm-1": "333i 47 78 109 151 223 261 521 658 821 1322 1365 2973 3145 3204", "structure_Å": "C1 0.00 0.00 2.33; H2 0.52 0.70 1.68; H3 0.41 -0.17 3.33; H4 -0.71 -0.71 1.93; Cl5 -1.82 1.65 2.20; Ti(s) -1.92 1.82 -0.17"}}, "notes": ["No barrier was sought between the gas and its adsorbed state."], "run_times": ["a search for a fragment's poses with the learned potential PET-MAD (69 atoms): 126 s on 16 vCPUs (Intel Xeon).", "a search for a step's saddles with the learned potential PET-MAD (69 atoms): 629 s on 16 vCPUs (AMD EPYC).", "rev-vdW-DF2 search for a saddle and its ends in our DFT code, with the learned potential PET-MAD choosing the steps, 2 runs (69 atoms): 755 to 837 s each on 16 vCPUs (AMD EPYC, Intel Xeon).", "rev-vdW-DF2 relaxation of a slab in our DFT code (64 atoms): 52 s on 16 vCPUs (Intel Xeon).", "rev-vdW-DF2 single point on a slab in our DFT code, with a search for lower electronic states, 3 runs (64 to 69 atoms): 60 to 234 s each on 16 vCPUs (AMD EPYC, Intel Xeon).", "r²SCAN+rVV10 single point on a slab in our DFT code, with a search for lower electronic states, 2 runs (64 to 69 atoms): 337 to 346 s each on 16 vCPUs (AMD EPYC, Intel Xeon).", "optB88-vdW single point on a slab in our DFT code, with a search for lower electronic states, 2 runs (64 to 69 atoms): 72 to 401 s each on 16 vCPUs (Intel Xeon).", "RPBE single point on a slab in our DFT code, with a search for lower electronic states, 2 runs (64 to 69 atoms): 32 to 192 s each on 16 vCPUs (AMD EPYC, Intel Xeon).", "searches for saddles and their ends with a learned potential, and not DFT (69 atoms): 40 s on one shared H100.", "rev-vdW-DF2 force constants of an adsorbate by finite differences in our DFT code (69 atoms): 248 s on 16 vCPUs (AMD EPYC)."]}